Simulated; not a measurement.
{"material": "amorphous SiO₂/largely crystalline HfO₂ with an oxide layer of 75% Pm and 25% Mg", "family": "dipole layers between amorphous silica and largely crystalline hafnia", "design": {"dopant": "Pm", "codopant": "Mg", "share": 25}, "added_cations_1e14_per_cm2": {"Mg": 1.81, "Pm": 5.44}, "method": "Learned potentials made this structure. NEP89 quenched the two films, and PET-MAD relaxed them, and then, with every mass set to 25 u, melted the middle of the stack at 5000 K, held it at 3200 K for 4.5 ps, cooled it to 1400 K in 9 ps and then to 100 K, and relaxed it. r²SCAN in our DFT code at 500 eV (PAW, Γ point, dipole correction) then relaxed it for up to 12 steps, towards 0.12 eV/Å. Atoms tagged 0 stayed where the potentials put them, and those tagged 2 moved as one body. The undoped stacks' and crystalline oxides' values were calculated beforehand in our DFT code, with the same PAW files. A threshold shift is the vacuum step of a blank, which is the same stack with a layer of HfO₂, less this stack's. The learned potential is poor for open 4f shells, so it melted La in place of Pm, and only the DFT relaxation tells the two apart. There Pm is trivalent, with its 4f electrons held in the core, so their levels are left out of the gap.", "check_against_measurements": "This method missed its check: for six elements, differences between mean shifts were 0.32 V off, where 0.25 was allowed and predicting no change gives 0.44. That supports a large change's direction, and not its size. The other quantities are unchecked. No measured shift was compared for Pm.", "limits": "There is no silicon channel, gate metal or fixed charge, and the layer was put at the interface by hand. The potentials have no explicit long-range electrostatics. PET-MAD's energies favour large dipoles more than r²SCAN's do, so it probably exaggerates differences between layers. The slab's free faces can set its gap. The melt's height is fixed by an assumed volume for each oxide, which the added thickness mostly repeats.", "note": "This is one small glass. Its step scatters from glass to glass by 0.6 to 1.2 V, depending on the layer, so only the mean of many is a prediction. A state's shares are as our DFT code divides it among the atoms, and another division would give other shares.", "caution": "Some of these results are doubtful; see the notes after them.", "zero_of_the_shifts": "The blank only adds HfO₂ to HfO₂, which should shift nothing, yet its vacuum step lies 0.26 ± 0.05 V from that of the stack with no layer, for an unknown cause. So the zero of these shifts is unsure by about that much, and those from the blank were mostly more negative than the measured ones.", "threshold_shift_of_all_cells_V": {"mean": -0.619, "standard_error": 0.078, "cells": 128, "mean_from_the_stack_with_no_layer": -0.355}, "r2SCAN": {"vacuum_step_hafnia_less_silica_eV": -0.506, "slab_gap_eV": 4.02, "highest_filled_state_shares": {"O": 0.95, "Si": 0.0, "Hf": 0.03, "Pm": 0.01, "Mg": 0.01}, "lowest_empty_state_shares": {"O": 0.66, "Si": 0.17, "Hf": 0.05, "Pm": 0.11, "Mg": 0.02}, "threshold_shift_V": -1.174, "largest_force_left_eV_per_angstrom": 1.806, "dopants": {"Mg": {"effective_coordination_number": 4.37, "oxygen_bond_angstrom": 1.978, "share_of_its_oxygens_on_Si": 0.44, "share_of_its_oxygens_on_Hf": 0.56}, "Pm": {"effective_coordination_number": 5.43, "oxygen_bond_angstrom": 2.36, "share_of_its_oxygens_on_Si": 0.4, "share_of_its_oxygens_on_Hf": 0.6}}, "Si_O_Si_bridges": 44, "oxygens_on_one_Si": 8, "O_O_bonds": 0}, "structure_from_the_learned_potentials": {"cell_angstrom": [10.5, 10.5, 29.0], "elements": "O O Si O O Si O Si Si O O O Si O O O O O O O O O O Si O O O O O Si Si O Si Si O O O O Si O O O O Si Si O Si Si Si O O Si Si O Si O O O Si O O O Si O Si O O Si O O O Si O O Hf O O O Hf O Hf O O O O O O Hf O O Hf O O O O O Hf O Hf O Hf O Hf O Hf Hf O Hf Hf Hf O Hf O O Hf O O Hf O Hf O Hf O O O O O O O O Hf Hf O Hf O O O O Hf O Hf O O O O O O O O O Pm Pm O Pm Mg O Mg O Pm Pm Pm O O", "tags": "1011100100000111101111000110011001011110001000101000001011010010000110101212212112111221121111211222112222122221212121221122122111121112222112121111111111111111111", "positions_angstrom": [[4.722, 4.922, 13.221], [4.267, 9.809, 8.715], [2.521, 2.787, 10.437], [0.502, 3.644, 14.119], [1.321, 2.814, 11.549], [1.011, 0.326, 6.668], [6.202, 9.382, 6.795], [6.759, 1.436, 13.016], [4.406, 6.244, 7.137], [1.91, 1.123, 5.567], [3.037, 5.492, 7.528], [6.726, 3.792, 5.107], [10.164, 8.204, 6.555], [1.078, 6.514, 10.019], [7.611, 1.655, 14.362], [0.637, 0.184, 15.483], [8.729, 4.104, 11.064], [7.624, 4.59, 7.525], [2.153, 9.348, 10.263], [6.331, 10.371, 13.032], [3.889, 3.265, 11.213], [2.833, 1.321, 9.863], [8.337, 10.475, 7.786], [10.288, 6.881, 9.097], [7.386, 8.302, 8.834], [2.048, 3.844, 9.303], [6.745, 8.701, 11.209], [5.408, 3.419, 7.389], [9.9, 5.67, 8.091], [2.537, 9.318, 11.837], [5.623, 9.081, 12.363], [10.489, 1.35, 7.374], [3.357, 1.663, 6.093], [2.158, 6.43, 11.239], [8.288, 2.269, 6.454], [3.668, 6.341, 10.813], [2.05, 7.767, 12.269], [7.114, 6.219, 11.084], [7.595, 7.662, 10.306], [9.252, 4.658, 5.603], [2.946, 2.609, 7.374], [0.332, 9.541, 5.942], [1.648, 10.255, 12.744], [2.288, 4.052, 7.703], [7.985, 3.82, 6.135], [8.599, 2.178, 9.089], [7.865, 2.903, 10.376], [4.647, 9.438, 7.174], [2.81, 10.349, 9.202], [0.233, 6.815, 5.92], [1.908, 10.267, 7.892], [6.268, 4.406, 8.378], [8.918, 1.454, 7.692], [4.84, 5.424, 5.771], [1.488, 3.738, 12.877], [10.433, 8.205, 8.169], [1.767, 5.274, 12.386], [6.526, 3.676, 9.788], [7.622, 9.087, 7.449], [9.174, 7.314, 10.22], [4.16, 0.255, 6.321], [5.475, 5.844, 8.345], [8.24, 5.323, 12.082], [4.175, 7.852, 6.927], [10.364, 5.351, 6.559], [8.543, 8.26, 6.396], [1.026, 4.237, 6.702], [4.302, 3.448, 12.779], [5.326, 7.736, 13.205], [4.233, 2.712, 5.177], [7.393, 1.86, 11.55], [5.255, 3.833, 5.792], [9.305, 2.313, 18.856], [6.716, 0.767, 23.832], [7.309, 2.187, 19.717], [6.719, 4.266, 23.842], [1.465, 0.765, 23.833], [0.114, 5.952, 18.158], [2.76, 9.507, 23.464], [0.333, 0.714, 20.356], [6.636, 5.866, 19.719], [9.486, 2.515, 22.073], [1.741, 8.271, 15.014], [8.371, 9.306, 17.829], [8.03, 0.411, 20.021], [9.158, 7.767, 23.885], [6.764, 6.013, 21.881], [3.79, 4.839, 17.939], [8.742, 3.275, 16.353], [6.761, 9.517, 21.875], [1.302, 5.897, 19.766], [5.664, 9.629, 18.336], [5.431, 6.072, 18.036], [5.584, 7.732, 20.186], [6.765, 2.523, 21.879], [0.943, 0.585, 18.017], [9.408, 4.249, 18.072], [1.513, 6.011, 21.881], [2.763, 2.511, 23.467], [6.717, 7.768, 23.834], [7.219, 9.197, 19.566], [5.316, 4.298, 20.24], [8.012, 9.513, 23.459], [4.233, 9.509, 22.073], [0.099, 0.765, 22.359], [8.013, 2.513, 23.463], [2.964, 6.605, 18.885], [8.013, 6.014, 23.466], [2.762, 6.009, 23.468], [0.098, 7.764, 22.36], [3.906, 7.761, 23.891], [2.017, 9.539, 16.587], [3.911, 4.259, 23.893], [5.395, 1.282, 20.116], [5.347, 7.761, 22.363], [0.482, 7.763, 20.264], [4.235, 6.011, 22.08], [1.053, 2.364, 19.369], [1.465, 7.761, 23.836], [0.102, 4.264, 22.363], [2.57, 4.142, 19.446], [1.187, 9.58, 19.58], [9.157, 0.761, 23.884], [9.484, 9.515, 22.067], [4.418, 2.981, 17.439], [3.905, 0.756, 23.886], [1.515, 2.521, 21.88], [3.066, 5.032, 16.145], [0.136, 4.22, 20.177], [3.024, 9.457, 18.787], [4.378, 7.995, 18.403], [5.352, 4.263, 22.367], [8.377, 5.736, 17.002], [4.573, 0.948, 18.18], [2.896, 3.131, 13.592], [4.238, 2.514, 22.079], [1.511, 9.512, 21.877], [9.161, 4.262, 23.887], [5.347, 0.761, 22.361], [9.538, 7.669, 15.538], [9.338, 7.523, 17.523], [1.468, 4.264, 23.841], [3.425, 0.568, 16.501], [9.485, 6.014, 22.077], [2.935, 1.574, 19.263], [0.629, 8.607, 17.793], [4.152, 9.575, 11.866], [7.573, 4.687, 13.424], [0.777, 3.289, 17.522], [7.81, 4.273, 19.37], [9.421, 5.368, 14.824], [6.608, 3.17, 15.774], [9.383, 6.289, 12.671], [3.46, 6.81, 14.649], [3.954, 2.88, 20.201], [3.806, 8.155, 16.521], [5.25, 6.207, 11.87], [6.648, 1.761, 17.792], [2.055, 2.424, 15.854], [9.284, 0.823, 17.065], [0.04, 9.055, 13.85], [8.065, 7.303, 19.364], [5.401, 2.361, 13.297]]}, "structure_after_r2SCAN": {"cell_angstrom": [10.5, 10.5, 29.0], "elements": "O O Si O O Si O Si Si O O O Si O O O O O O O O O O Si O O O O O Si Si O Si Si O O O O Si O O O O Si Si O Si Si Si O O Si Si O Si O O O Si O O O Si O Si O O Si O O O Si O O Hf O O O Hf O Hf O O O O O O Hf O O Hf O O O O O Hf O Hf O Hf O Hf O Hf Hf O Hf Hf Hf O Hf O O Hf O O Hf O Hf O Hf O O O O O O O O Hf Hf O Hf O O O O Hf O Hf O O O O O O O O O Pm Pm O Pm Mg O Mg O Pm Pm Pm O O", "tags": "1011100100000111101111000110011001011110001000101000001011010010000110101212212112111221121111211222112222122221212121221122122111121112222112121111111111111111111", "positions_angstrom": [[4.734, 4.773, 13.216], [4.267, 9.809, 8.715], [2.441, 2.752, 10.359], [0.383, 3.8, 13.925], [1.209, 2.728, 11.429], [1.011, 0.326, 6.668], [6.202, 9.382, 6.795], [6.696, 1.378, 12.958], [4.406, 6.244, 7.137], [1.91, 1.123, 5.567], [3.037, 5.492, 7.528], [6.726, 3.792, 5.107], [10.164, 8.204, 6.555], [1.141, 6.543, 9.912], [7.501, 1.785, 14.273], [-0.181, -0.048, 14.711], [8.71, 4.045, 11.07], [7.624, 4.59, 7.525], [2.097, 9.39, 10.289], [6.312, 10.311, 13.069], [3.817, 3.27, 11.083], [2.836, 1.314, 9.798], [8.337, 10.475, 7.786], [10.288, 6.881, 9.097], [7.386, 8.302, 8.834], [1.962, 3.845, 9.269], [6.923, 8.713, 11.282], [5.408, 3.419, 7.389], [9.9, 5.67, 8.091], [2.635, 9.251, 11.824], [5.656, 9.028, 12.324], [10.489, 1.35, 7.374], [3.357, 1.663, 6.093], [2.284, 6.34, 11.055], [8.288, 2.269, 6.454], [3.789, 6.13, 10.642], [2.291, 7.641, 12.109], [7.145, 6.197, 10.997], [7.622, 7.653, 10.288], [9.252, 4.658, 5.603], [2.946, 2.609, 7.374], [0.332, 9.541, 5.942], [1.802, 10.019, 12.918], [2.288, 4.052, 7.703], [7.985, 3.82, 6.135], [8.599, 2.178, 9.089], [7.836, 2.861, 10.37], [4.647, 9.438, 7.174], [2.802, 10.328, 9.203], [0.233, 6.815, 5.92], [1.908, 10.267, 7.892], [6.268, 4.406, 8.378], [8.918, 1.454, 7.692], [4.84, 5.424, 5.771], [1.375, 3.73, 12.698], [10.433, 8.205, 8.169], [1.774, 5.204, 12.146], [6.518, 3.663, 9.782], [7.622, 9.087, 7.449], [9.218, 7.363, 10.232], [4.16, 0.255, 6.321], [5.475, 5.844, 8.345], [8.25, 5.314, 12.02], [4.175, 7.852, 6.927], [10.364, 5.351, 6.559], [8.543, 8.26, 6.396], [1.026, 4.237, 6.702], [4.188, 3.374, 12.65], [5.265, 7.669, 13.083], [4.233, 2.712, 5.177], [7.352, 1.772, 11.489], [5.255, 3.833, 5.792], [8.867, 2.582, 18.137], [6.277, 1.086, 22.996], [6.941, 2.513, 18.971], [6.28, 4.586, 23.006], [1.026, 1.084, 22.996], [-0.211, 6.23, 17.262], [2.322, 9.827, 22.627], [-0.021, 1.016, 19.514], [6.441, 6.321, 18.793], [9.047, 2.834, 21.237], [1.142, 7.945, 14.637], [8.199, 9.838, 17.286], [7.617, 0.825, 19.561], [8.719, 8.086, 23.048], [6.325, 6.333, 21.044], [3.652, 5.211, 17.524], [8.391, 3.907, 15.817], [6.322, 9.836, 21.039], [0.962, 6.262, 18.923], [5.385, 9.977, 17.49], [5.106, 6.572, 17.197], [5.231, 8.09, 19.369], [6.326, 2.843, 21.042], [0.574, 0.882, 17.09], [8.973, 4.609, 17.679], [1.074, 6.33, 21.044], [2.324, 2.83, 22.63], [6.278, 8.087, 22.997], [6.857, 9.666, 18.896], [4.833, 4.693, 19.232], [7.573, 9.833, 22.622], [3.794, 9.829, 21.237], [-0.34, 1.084, 21.522], [7.574, 2.832, 22.626], [2.669, 6.972, 18.188], [7.574, 6.333, 22.629], [2.323, 6.328, 22.632], [-0.341, 8.083, 21.523], [3.467, 8.08, 23.054], [1.498, 9.87, 15.676], [3.472, 4.578, 23.056], [4.919, 1.586, 19.28], [4.908, 8.081, 21.526], [0.052, 8.074, 19.416], [3.796, 6.331, 21.243], [0.628, 2.686, 18.63], [1.026, 8.08, 22.999], [-0.337, 4.584, 21.527], [2.185, 4.505, 18.786], [0.842, 9.896, 18.751], [8.718, 1.081, 23.047], [9.045, 9.834, 21.231], [4.268, 3.38, 16.593], [3.466, 1.075, 23.05], [1.076, 2.84, 21.043], [2.685, 5.287, 15.76], [-0.271, 4.585, 19.373], [2.746, 9.877, 18.226], [4.013, 8.437, 17.657], [4.913, 4.583, 21.53], [7.72, 6.175, 17.034], [4.336, 1.265, 17.295], [2.766, 3.093, 13.411], [3.799, 2.833, 21.243], [1.072, 9.831, 21.04], [8.722, 4.581, 23.05], [4.908, 1.081, 21.524], [8.932, 7.76, 15.07], [8.995, 7.965, 17.049], [1.029, 4.583, 23.004], [3.056, 0.862, 15.738], [9.046, 6.333, 21.24], [2.535, 2.103, 18.096], [0.389, 8.862, 17.053], [4.25, 9.544, 11.672], [7.49, 4.824, 13.35], [0.265, 3.634, 16.879], [7.476, 4.565, 19.081], [9.418, 5.514, 14.77], [6.318, 3.677, 15.137], [9.439, 6.247, 12.561], [3.145, 6.975, 14.348], [3.549, 3.113, 19.377], [3.399, 8.633, 15.785], [5.28, 6.09, 11.871], [6.375, 2.059, 17.02], [2.045, 3.001, 15.721], [8.886, 1.288, 16.129], [-0.338, 8.741, 13.312], [7.805, 7.87, 18.924], [5.285, 2.256, 13.102]]}, "notes_on_the_results": {"known_limit": "Where our DFT code holds a lanthanide's 4f shell in the core, it uses pslibrary's PAW files with an added f projector. That projector was set by agreement with VASP, so a repeat in VASP isn't wholly independent. "}, "run_times": ["melt and quench of 2 cells with the learned potential PET-MAD, 64 runs (163 atoms): 2,687 to 6,973 s each on 4 vCPUs (AMD EPYC, Intel Xeon).", "r²SCAN relaxation in our DFT code, 128 runs (163 atoms): 160 to 1,145 s each on 16 vCPUs (AMD EPYC, Intel Xeon).", "HSE06 single point in our DFT code, 4 runs (163 atoms): 549 to 961 s each on 16 vCPUs (AMD EPYC, Intel Xeon)."]}